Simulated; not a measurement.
{"formula": "LuTiF6", "space_group": "Immm", "property": "magnetic ground state among collinear orders", "method": {"name": "r²SCAN+U (U = 1.4 eV on Ti)", "program": "dft", "known_error": "On oxides and halides with a U in our tests, it told rightly whether a magnet has a net moment or is an antiferromagnet in 158 of 184, missed measured ordered moments by 0.3 μB on average, and gave an order to 10 of 11 that really have none. Its competing phases and elements may have used any of our builds. Put on one zero, their energies agreed within 0.13 meV per atom in nine of ten, but about one magnetic run in fifty ended in another state."}, "notes": ["The moments are spins alone, and a site's is that within a sphere whose radius is about 0.4 of its atom's shortest bond.", "In our tests on five chlorides and bromides, the gap in r²SCAN with a U was up to 1.5 eV too narrow. We have tested no fluoride, whose gap may be several eV too narrow.", "A U can give moments to a compound with one d electron that really has none, as it does the metal SrVO₃, and VO₂, whose ions really pair.", "With a U, an order of the d orbitals can distort a crystal far more than it really does."], "caution": "Some of these results are doubtful; see the notes after them.", "structure": {"cell": {"a": 5.725, "b": 5.872, "c": 8.235}, "sites": [["Lu", "2a", 0, 0, 0], ["Ti", "2c", 0.5, 0.5, 0], ["F", "4i", 0, 0, 0.2574], ["F", "8n", 0.2632, 0.2575, 0]], "relaxed_in": "r²SCAN+U (U = 1.4 eV on Ti)", "starting_structure": "a calculated one, made by putting other elements into a structure from the Materials Project or the Crystallography Open Database and relaxing it with the learned potential PET-OMat"}, "values": {"magnetic_order": "ferromagnetic", "kind_of_order_is_decided_in_this_method": false, "net_moment_μB_per_formula_unit": 1.0, "magnetisation_T": 0.084, "site_moments_μB": {"Ti": 0.73}, "list_of_orders": [{"order": "spins opposed in none of the Ti–Ti pairs at 5.73 Å, all at 5.81 Å and none at 5.87 Å", "energy_meV_per_magnetic_atom": -0.2}, {"order": "spins opposed in all of the Ti–Ti pairs at 5.73 Å, half at 5.81 Å and none at 5.87 Å", "energy_meV_per_magnetic_atom": -0.1}, {"order": "spins opposed in none of the Ti–Ti pairs at 5.73 Å, half at 5.81 Å and all at 5.87 Å", "energy_meV_per_magnetic_atom": -0.1}, {"order": "spins opposed in all of the Ti–Ti pairs at 5.73 Å, half at 5.81 Å and all at 5.87 Å", "energy_meV_per_magnetic_atom": -0.1}, {"order": "parallel spins", "energy_meV_per_magnetic_atom": 0}]}, "ground_state": {"method": "r²SCAN+U", "program": "dft", "energy_above_hull_meV_per_atom": 42}, "notes_on_the_results": {"notes": ["By their coarse meshes of k-points, the list's energies can be several meV off.", "The lowest orders that were compared lie within 1 meV per magnetic atom of each other, so in this method the crystal would order only below about 10 K, if at all, unless other pairs of spins couple more strongly.", "The crystal's relaxation began in space group Fm-3m with 8 atoms in the primitive cell, and didn't keep that symmetry.", "The magnetic order is undecided, since the lowest states are too close to rank with confidence. One of them has opposed spins and no net moment, and the values are for another.", "No state is clearly lower than this one, of those found from six collinear starts. The list's distances and energies, per Ti, are from rougher runs with fewer k-points, on the structure relaxed from parallel spins. With the full k-points, and relaxed only where that promised a gain, the best other state lies 0.2 meV per Ti lower. That is so slight that parallel spins are shown by convention. The gap depends on the order: in r²SCAN+U and on the same k-points, another state, with opposed spins and no net moment, has a gap that is 0.06 eV wider. In the rougher runs, an opposed order at −0.1 meV per Ti has a gap in r²SCAN+U that is 0.12 eV wider than parallel spins'. The list leaves out the state without moments, which lies at +1004.", "The electrons with a U may settle in several states, and this is the lowest that a search found in this cell. The orbitals with a U have less symmetry than the starting structure, and the atoms were free to follow. A run that starts from free atoms' orbitals, with high parallel spins, ends instead in a metal. That lies 78 meV per atom above the lowest state that a search of the orbitals finds, with both on a starting guess that a learned potential had relaxed and DFT hadn't."]}}